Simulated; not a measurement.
{"formula": "Ac2SnCl2", "space_group": "P-3m1", "property": "Bader charges", "method": {"name": "r²SCAN+rVV10, with Bader's analysis of the density", "program": "our DFT code", "known_error": "In our tests on over 100 crystals, our DFT code's and VASP's mean charges of an element differed by 0.01 e in the median, and by about 0.3 e at most, in perchlorates, where our DFT code's match a calculation with all the electrons."}, "notes": ["A Bader charge is not an oxidation state: in a salt it's usually smaller, and in an alloy it also counts how the atoms share the space.", "Our own script averages the atoms' charges, and gives any maximum of the density on a bond between two like atoms of a non-metal or metalloid to those atoms.", "The values leave out spin–orbit coupling."], "caution": "The crystal's structure or ground state is in some doubt; see the notes after the results.", "structure": {"cell": {"a": 4.877, "c": 8.165}, "sites": [["Ac", "2d", "1/3", "2/3", 0.223], ["Sn", "1a", 0, 0, 0], ["Cl", "2d", "1/3", "2/3", 0.6139]], "relaxed_in": "r²SCAN+rVV10", "starting_structure": "a calculated one from the Alexandria database"}, "values": {"mean_charges_e": {"Ac": 1.88, "Sn": -2.05, "Cl": -0.85}, "mean_basin_volumes_Å3": {"Ac": 27.9, "Sn": 50.4, "Cl": 30.5}}, "ground_state": {"method": "r²SCAN+rVV10", "program": "our DFT code", "energy_above_hull_meV_per_atom": 12, "magnetic_order": "none"}, "notes_on_the_results": {"notes": ["The remaining notes are on the crystal's structure and ground state.", "At its size, the gap in r²SCAN+rVV10 is typically 20 to 40% too narrow, by our tests, and can be under half the real one."]}, "run_times": {"this_property": ["Our DFT code, r²SCAN+rVV10 single point with Bader charges (5 atoms, 288 k-points): 23 s on 4 vCPUs (Intel Xeon)."]}}